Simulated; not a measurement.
{"formula": "NbVAu", "space_group": "Cm", "property": "altermagnetism and spin splitting", "method": {"name": "r²SCAN", "program": "dft", "known_error": "Its classing of a given order agreed with a second analysis for all 137 antiferromagnets in our tests, so it is as sure as the calculated order and structure."}, "notes": ["The values leave out spin–orbit coupling.", "The remaining notes are on the crystal's structure and ground state.", "r²SCAN can give a metal moments that are too large, or that the real one lacks, and can choose the wrong order.", "r²SCAN's large moments on V made several metals' volumes over 5% too large in our tests."], "values": {"is_altermagnet": false, "largest_spin_moment_within_a_sphere_μB": 1.68}, "structure": {"cell": {"a": 9.203, "b": 4.102, "c": 5.69, "beta": 114.52}, "sites": [["Nb", "2a", 0, 0, 0], ["Nb", "2a", 0.312, 0, 0.6405], ["V", "2a", 0.3173, 0, 0.1565], ["V", "2a", 0.636, 0, 0.3132], ["Au", "2a", 0.6582, 0, 0.8239], ["Au", "2a", 0.9736, 0, 0.4798]], "relaxed_in": "r²SCAN", "starting_structure": "a calculated one from the Alexandria database"}, "ground_state": {"method": "r²SCAN", "program": "dft", "energy_above_hull_meV_per_atom": 72, "magnetic_order": "antiferromagnetic"}, "notes_on_the_results": {"notes": ["In the calculated order, spins are opposed in all of the V1–V2 pairs at 2.69 Å and in all at 3.00 Å. An element's sites are numbered as they come in the structure. The real crystal's pattern can be another.", "It isn't an altermagnet, since a translation takes one spin's atoms to the other's, which makes the two spins' bands the same at every k-point. None of the orders that were searched is one."]}}